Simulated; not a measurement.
{"formula": "CaMg2Zn2In2", "space_group": "R-3m", "property": "Bader charges", "method": {"name": "r²SCAN, with Bader's analysis of the density", "program": "our DFT code", "known_error": "In our tests on over 100 crystals, our DFT code's and VASP's mean charges of an element differed by 0.01 e in the median, and by about 0.3 e at most, in perchlorates, where our DFT code's match a calculation with all the electrons."}, "notes": ["A Bader charge is not an oxidation state: in a salt it's usually smaller, and in an alloy it also counts how the atoms share the space.", "Our own script averages the atoms' charges, and gives any maximum of the density on a bond between two like atoms of a non-metal or metalloid to those atoms.", "Electrons between the atoms, as in an electride, count as an atom's unless the density has a maximum there."], "structure": {"cell": {"a": 4.607, "c": 26.157}, "sites": [["Ca", "3a", 0, 0, 0], ["Mg", "6c", 0, 0, 0.1344], ["Zn", "6c", 0, 0, 0.4091], ["In", "6c", 0, 0, 0.2523]], "relaxed_in": "r²SCAN", "starting_structure": "a calculated one from the Alexandria database"}, "values": {"mean_charges_e": {"Ca": 1.38, "Mg": 1.4, "Zn": -0.53, "In": -1.56}, "mean_basin_volumes_Å3": {"Ca": 15.4, "Mg": 9.0, "Zn": 24.5, "In": 39.0}}, "ground_state": {"method": "r²SCAN", "program": "our DFT code", "energy_above_hull_meV_per_atom": 77, "magnetic_order": "none"}, "run_times": {"this_property": ["Our DFT code, r²SCAN single point with Bader charges (7 atoms, 578 k-points): 14 s on 4 vCPUs (AMD EPYC)."]}}